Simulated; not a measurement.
{"material": "CaZrO₃/NaTaO₃ on DyScO₃(001)", "family": "junctions of perovskite oxides", "design": {"substrate": "DyScO3", "face": "001", "first": "CaZrO3", "second": "NaTaO3"}, "junction": "CaZrO₃/NaTaO₃ on DyScO₃(001)", "structure": "perovskite", "substrate": "DyScO₃", "face": "(001)", "method": {"program": "dft", "version": "0.2.0 for most permittivities and relaxations of superlattices", "settings": "PAW at 520 eV. Each layer is relaxed in r²SCAN as a strained bulk crystal. Its band edges are those of a dielectric-dependent hybrid, which is PBE0 with its share of exact exchange set once to the inverse of the layer's electronic permittivity in r²SCAN. r²SCAN adds the shifts from a finer k-mesh and from spin–orbit coupling. The potentials at the atoms of an r²SCAN superlattice line up the two layers, whose middles are held while the interfaces relax, and the barriers are the mean of its two interfaces'."}, "check_against_measurements": {"summary": "The barrier for holes was compared with five measured junctions (Schafranek et al., 2011; Treske et al., 2015; Baniecki et al., 2017; Kim et al., 2019; Hoffmann et al., 2026), which are too few for a verdict. Two of the five are photoemission values that their authors think 0.3 and 0.4 eV too small, and two more junctions were left out since laboratories disagree. Its mean error was 0.58 eV in a value, more than the measured values' mean size of 0.34 eV, and 0.43 eV in a change between two junctions, which beats predicting no change (0.73 eV) only through one of the five. Two barriers calculated as 1.1 eV were measured as 0.16 and 0.30 eV, and one calculated as −0.54 eV as 0.15 eV. HSE06, which hadn't been chosen beforehand, did better on the same five, with 0.37 eV in a value and 0.16 eV in a change. The barrier for electrons did worse than predicting no change, with a mean error of 1.2 eV on six junctions, whose values were derived from valence offsets and gaps, or from tunnelling fits that their authors call underestimates (Kim et al., 2017 and 2019; Cho et al., 2021). Alloys and the gaps are unchecked.", "properties": {"barrier for holes": {"bar": "missed, with too few cases, an error in a change of 0.43 eV, against a bar of 0.35 and 0.73 for predicting no change, and an error in a value of 0.58 eV, against a bar of 0.17", "least_change_taken_as_resolved": "0.75 eV"}}, "failed": {"barrier for electrons": "an error in a change of 0.83 eV, against a bar of 0.13 and 0.27 for predicting no change"}}, "warnings": "An alloy is one small ordered cell, the interfaces are undoped, and the atoms don't vibrate. Whether a layer could be grown, or would relax its strain, separate or take another structure, is untested. Each bulk layer keeps a centre of inversion, so a ferroelectric is calculated unpolarised. The superlattice's free planes can polarise. In five junctions with a titanate, barring their moves in the plane changed the r²SCAN line-up by up to 0.05 eV. Relaxed in the DFT code's r²SCAN, eleven alloys' lattice constants lay from 0.1% below to 0.8% above the interpolated ones, so an alloy's strains can be out by that much. Two B cations in equal amounts are in rock-salt order, whose gap may be far from a random alloy's. The layers share an AO plane at one interface and a BO₂ plane at the other, and the barriers are the mean of the two. Those planes leave no charge even where the cations' valences differ, so any electron gas is left out.", "definitions": "The barrier for electrons is the second layer's conduction edge less the first's, and that for holes is the first's valence edge less the second's. Of the four methods, the last is the result, and the only one that the check against measurements speaks of. The substrate only sets the lattice in the plane. Strain is positive under tension, against a lattice that in an alloy is interpolated linearly between calculated ones.", "barriers_from_the_first_layer_into_the_second_eV": {"r²SCAN": {"electrons": -1.488, "holes": -0.015}, "HSE06": {"electrons": -1.535, "holes": -0.083}, "dielectric-dependent hybrid": {"electrons": -1.599, "holes": -0.21}, "that hybrid with spin–orbit coupling": {"electrons": -1.725, "holes": -0.195}}, "calculated_alignment": "straddling (type I)", "layers": [{"material": "CaZrO₃", "is_an_ordered_model_of_an_alloy": false, "strains_along_the_cell_vectors_in_the_plane_percent": [-1.83, -1.83], "principal_strains_in_the_plane_percent": [-1.83, -1.83], "strain_along_the_growth_percent": 1.21, "mean_bonds_A": {"Zr–O": 2.086}, "mean_B_O_B_angles_degrees": {"in the plane": 144.1, "across the plane": 146.0}, "electronic_permittivity_r2scan": 4.27, "share_of_exact_exchange": 0.234, "orbitals_of_the_edges_r2scan": {"valence": {"O 2p": 0.987, "Zr 4p": 0.01}, "conduction": {"O 2p": 0.036, "Zr 4d": 0.963}}, "gap_eV": {"r²SCAN": 4.545, "HSE06": 5.635, "dielectric-dependent hybrid": 6.232, "that hybrid with spin–orbit coupling": 6.22}, "structure_before_relaxing_A": {"symbols": ["O", "O", "O", "O", "O", "O", "O", "O", "O", "O", "O", "O", "Zr", "Zr", "Zr", "Zr", "Ca", "Ca", "Ca", "Ca"], "cell": [[5.567, 0.0, 0.0], [0.0, 5.567, 0.0], [0.0, 0.0, 8.109562]], "positions": [[1.252575, 1.530925, -0.202739], [4.036075, 1.252575, 0.202739], [1.530925, 4.314425, -0.202739], [4.314425, 4.036075, 0.202739], [0.27835, 0.0, 2.027391], [2.50515, 2.7835, 2.027391], [1.252575, 1.530925, 4.25752], [4.036075, 1.252575, 3.852042], [1.530925, 4.314425, 4.25752], [4.314425, 4.036075, 3.852042], [-0.27835, 0.0, 6.082172], [3.06185, 2.7835, 6.082172], [0.0, 0.0, 0.0], [2.7835, 2.7835, 0.0], [0.0, 0.0, 4.054781], [2.7835, 2.7835, 4.054781], [2.7835, 0.0, 2.027391], [0.0, 2.7835, 2.027391], [2.7835, 0.0, 6.082172], [0.0, 2.7835, 6.082172]]}, "structure_after_relaxing_A": {"symbols": ["O", "O", "O", "O", "O", "O", "O", "O", "O", "O", "O", "O", "Zr", "Zr", "Zr", "Zr", "Ca", "Ca", "Ca", "Ca"], "cell": [[5.567, 0.0, 0.0], [0.0, 5.567, 0.0], [0.0, 0.0, 8.11727]], "positions": [[1.079881, 1.700376, 7.655286], [3.863381, 1.083124, 0.461983], [1.703619, 4.483876, 7.655286], [4.487119, 3.866624, 0.461983], [0.580095, 0.217297, 2.029317], [2.203405, 3.000797, 2.029317], [1.079881, 1.700376, 4.520618], [3.863381, 1.083124, 3.596652], [1.703619, 4.483876, 4.520618], [4.487119, 3.866624, 3.596652], [4.986905, -0.217297, 6.087952], [3.363595, 2.566203, 6.087952], [0.0, -0.0, 0.0], [2.7835, 2.7835, 0.0], [0.0, -0.0, 4.058635], [2.7835, 2.7835, 4.058635], [2.844997, -0.26376, 2.029317], [-0.061497, 2.51974, 2.029317], [2.722003, 0.26376, 6.087952], [0.061497, 3.04726, 6.087952]]}}, {"material": "NaTaO₃", "is_an_ordered_model_of_an_alloy": false, "strains_along_the_cell_vectors_in_the_plane_percent": [1.4, 1.4], "principal_strains_in_the_plane_percent": [1.4, 1.4], "strain_along_the_growth_percent": -0.29, "mean_bonds_A": {"Ta–O": 1.988}, "mean_B_O_B_angles_degrees": {"in the plane": 161.3, "across the plane": 157.2}, "electronic_permittivity_r2scan": 4.75, "share_of_exact_exchange": 0.211, "orbitals_of_the_edges_r2scan": {"valence": {"O 2p": 0.997}, "conduction": {"O 2p": 0.009, "Ta 5d": 0.991}}, "gap_eV": {"r²SCAN": 3.042, "HSE06": 4.017, "dielectric-dependent hybrid": 4.422, "that hybrid with spin–orbit coupling": 4.301}, "structure_before_relaxing_A": {"symbols": ["O", "O", "O", "O", "O", "O", "O", "O", "O", "O", "O", "O", "Ta", "Ta", "Ta", "Ta", "Na", "Na", "Na", "Na"], "cell": [[5.567, 0.0, 0.0], [0.0, 5.567, 0.0], [0.0, 0.0, 7.70038]], "positions": [[1.252575, 1.530925, -0.192486], [4.036075, 1.252575, 0.192486], [1.530925, 4.314425, -0.192486], [4.314425, 4.036075, 0.192486], [0.278385, 0.0, 1.925095], [2.505115, 2.7835, 1.925095], [1.252575, 1.530925, 4.042675], [4.036075, 1.252575, 3.657704], [1.530925, 4.314425, 4.042675], [4.314425, 4.036075, 3.657704], [-0.278385, 0.0, 5.775285], [3.061885, 2.7835, 5.775285], [0.0, 0.0, 0.0], [2.7835, 2.7835, 0.0], [0.0, 0.0, 3.85019], [2.7835, 2.7835, 3.85019], [2.7835, 0.0, 1.925095], [0.0, 2.7835, 1.925095], [2.7835, 0.0, 5.775285], [0.0, 2.7835, 5.775285]]}, "structure_after_relaxing_A": {"symbols": ["O", "O", "O", "O", "O", "O", "O", "O", "O", "O", "O", "O", "Ta", "Ta", "Ta", "Ta", "Na", "Na", "Na", "Na"], "cell": [[5.567, 0.0, 0.0], [0.0, 5.567, 0.0], [0.0, 0.0, 7.742715]], "positions": [[1.267348, 1.514942, 7.46909], [4.050848, 1.268558, 0.273625], [1.516152, 4.298442, 7.46909], [4.299652, 4.052058, 0.273625], [0.387028, 0.048594, 1.935679], [2.396472, 2.832094, 1.935679], [1.267348, 1.514942, 4.144982], [4.050848, 1.268558, 3.597733], [1.516152, 4.298442, 4.144982], [4.299652, 4.052058, 3.597733], [5.179972, -0.048594, 5.807036], [3.170528, 2.734906, 5.807036], [0.0, 0.0, 0.0], [2.7835, 2.7835, 0.0], [0.0, 0.0, 3.871357], [2.7835, 2.7835, 3.871357], [2.816403, -0.089495, 1.935679], [-0.032903, 2.694005, 1.935679], [2.750597, 0.089495, 5.807036], [0.032903, 2.872995, 5.807036]]}}], "superlattice": {"thicknesses_A": {"CaZrO₃": 22.3, "NaTaO₃": 25.2}, "atoms_held": [1, 3, 6, 8, 11, 14, 17, 20, 23, 26, 29, 31, 34, 36, 39, 42, 45, 48, 51, 53, 56, 59, 63, 66, 70, 73, 76, 79, 82, 85, 89, 92, 95, 98, 102, 105, 108, 111, 115, 118], "structure_before_relaxing_A": {"symbols": ["O", "O", "O", "O", "O", "O", "O", "O", "O", "O", "O", "O", "O", "O", "O", "O", "O", "O", "O", "O", "O", "O", "O", "O", "O", "O", "O", "O", "O", "O", "O", "O", "O", "Zr", "Zr", "Zr", "Zr", "Zr", "Zr", "Zr", "Zr", "Zr", "Zr", "Zr", "Ca", "Ca", "Ca", "Ca", "Ca", "Ca", "Ca", "Ca", "Ca", "Ca", "Ca", "O", "O", "O", "O", "O", "O", "O", "O", "O", "O", "O", "O", "O", "O", "O", "O", "O", "O", "O", "O", "O", "O", "O", "O", "O", "O", "O", "O", "O", "O", "O", "O", "O", "O", "O", "O", "O", "O", "O", "Ta", "Ta", "Ta", "Ta", "Ta", "Ta", "Ta", "Ta", "Ta", "Ta", "Ta", "Ta", "Ta", "Na", "Na", "Na", "Na", "Na", "Na", "Na", "Na", "Na", "Na", "Na", "Na", "Na"], "cell": [[5.567, 0.0, 0.0], [0.0, 5.567, 0.0], [0.0, 0.0, 47.486316]], "positions": [[1.079881, 1.700376, 47.024333], [1.079881, 1.700376, 7.655286], [1.079881, 1.700376, 15.772556], [3.863381, 1.083124, 8.579253], [3.863381, 1.083124, 16.696523], [1.703619, 4.483876, 47.024333], [1.703619, 4.483876, 7.655286], [1.703619, 4.483876, 15.772556], [4.487119, 3.866624, 8.579253], [4.487119, 3.866624, 16.696523], [0.580095, 0.217297, 2.029317], [0.580095, 0.217297, 10.146587], [0.580095, 0.217297, 18.263857], [2.203405, 3.000797, 2.029317], [2.203405, 3.000797, 10.146587], [2.203405, 3.000797, 18.263857], [1.079881, 1.700376, 4.520618], [1.079881, 1.700376, 12.637888], [1.079881, 1.700376, 20.755158], [3.863381, 1.083124, 3.596652], [3.863381, 1.083124, 11.713922], [3.863381, 1.083124, 19.831192], [1.703619, 4.483876, 4.520618], [1.703619, 4.483876, 12.637888], [1.703619, 4.483876, 20.755158], [4.487119, 3.866624, 3.596652], [4.487119, 3.866624, 11.713922], [4.487119, 3.866624, 19.831192], [4.986905, 5.349703, 6.087952], [4.986905, 5.349703, 14.205222], [3.363595, 2.566203, 6.087952], [3.363595, 2.566203, 14.205222], [3.363595, 2.566203, 22.322492], [0.0, 0.0, 0.0], [0.0, 0.0, 8.11727], [0.0, 0.0, 16.23454], [2.7835, 2.7835, 8.11727], [2.7835, 2.7835, 16.23454], [0.0, 0.0, 4.058635], [0.0, 0.0, 12.175905], [0.0, 0.0, 20.293175], [2.7835, 2.7835, 4.058635], [2.7835, 2.7835, 12.175905], [2.7835, 2.7835, 20.293175], [2.844997, 5.30324, 2.029317], [2.844997, 5.30324, 10.146587], [2.844997, 5.30324, 18.263857], [5.505503, 2.51974, 2.029317], [5.505503, 2.51974, 10.146587], [5.505503, 2.51974, 18.263857], [2.722003, 0.26376, 6.087952], [2.722003, 0.26376, 14.205222], [0.061497, 3.04726, 6.087952], [0.061497, 3.04726, 14.205222], [0.061497, 3.04726, 22.322492], [1.267348, 1.514942, 23.984546], [1.267348, 1.514942, 31.727261], [1.267348, 1.514942, 39.469976], [4.050848, 1.268558, 24.531796], [4.050848, 1.268558, 32.274511], [4.050848, 1.268558, 40.017226], [4.050848, 1.268558, 0.273625], [1.516152, 4.298442, 23.984546], [1.516152, 4.298442, 31.727261], [1.516152, 4.298442, 39.469976], [4.299652, 4.052058, 24.531796], [4.299652, 4.052058, 32.274511], [4.299652, 4.052058, 40.017226], [4.299652, 4.052058, 0.273625], [0.387028, 0.048594, 26.19385], [0.387028, 0.048594, 33.936565], [0.387028, 0.048594, 41.67928], [2.396472, 2.832094, 26.19385], [2.396472, 2.832094, 33.936565], [2.396472, 2.832094, 41.67928], [1.267348, 1.514942, 28.403153], [1.267348, 1.514942, 36.145868], [1.267348, 1.514942, 43.888583], [4.050848, 1.268558, 27.855904], [4.050848, 1.268558, 35.598619], [4.050848, 1.268558, 43.341334], [1.516152, 4.298442, 28.403153], [1.516152, 4.298442, 36.145868], [1.516152, 4.298442, 43.888583], [4.299652, 4.052058, 27.855904], [4.299652, 4.052058, 35.598619], [4.299652, 4.052058, 43.341334], [5.179972, 5.518406, 22.322492], [5.179972, 5.518406, 30.065207], [5.179972, 5.518406, 37.807922], [5.179972, 5.518406, 45.550637], [3.170528, 2.734906, 30.065207], [3.170528, 2.734906, 37.807922], [3.170528, 2.734906, 45.550637], [0.0, 0.0, 24.258171], [0.0, 0.0, 32.000886], [0.0, 0.0, 39.743601], [2.7835, 2.7835, 24.258171], [2.7835, 2.7835, 32.000886], [2.7835, 2.7835, 39.743601], [2.7835, 2.7835, 0.0], [0.0, 0.0, 28.129528], [0.0, 0.0, 35.872243], [0.0, 0.0, 43.614958], [2.7835, 2.7835, 28.129528], [2.7835, 2.7835, 35.872243], [2.7835, 2.7835, 43.614958], [2.816403, 5.477505, 26.19385], [2.816403, 5.477505, 33.936565], [2.816403, 5.477505, 41.67928], [5.534097, 2.694005, 26.19385], [5.534097, 2.694005, 33.936565], [5.534097, 2.694005, 41.67928], [2.750597, 0.089495, 22.322492], [2.750597, 0.089495, 30.065207], [2.750597, 0.089495, 37.807922], [2.750597, 0.089495, 45.550637], [0.032903, 2.872995, 30.065207], [0.032903, 2.872995, 37.807922], [0.032903, 2.872995, 45.550637]]}, "structure_after_relaxing_A": {"symbols": ["O", "O", "O", "O", "O", "O", "O", "O", "O", "O", "O", "O", "O", "O", "O", "O", "O", "O", "O", "O", "O", "O", "O", "O", "O", "O", "O", "O", "O", "O", "O", "O", "O", "Zr", "Zr", "Zr", "Zr", "Zr", "Zr", "Zr", "Zr", "Zr", "Zr", "Zr", "Ca", "Ca", "Ca", "Ca", "Ca", "Ca", "Ca", "Ca", "Ca", "Ca", "Ca", "O", "O", "O", "O", "O", "O", "O", "O", "O", "O", "O", "O", "O", "O", "O", "O", "O", "O", "O", "O", "O", "O", "O", "O", "O", "O", "O", "O", "O", "O", "O", "O", "O", "O", "O", "O", "O", "O", "O", "Ta", "Ta", "Ta", "Ta", "Ta", "Ta", "Ta", "Ta", "Ta", "Ta", "Ta", "Ta", "Ta", "Na", "Na", "Na", "Na", "Na", "Na", "Na", "Na", "Na", "Na", "Na", "Na", "Na"], "cell": [[5.567, 0.0, 0.0], [0.0, 5.567, 0.0], [0.0, 0.0, 47.486316]], "positions": [[1.109901, 1.817, 47.261766], [1.079881, 1.700376, 7.655286], [1.087412, 1.691698, 15.75841], [3.863381, 1.083124, 8.579253], [3.861203, 1.086427, 16.693036], [1.785094, 4.532057, 47.266186], [1.703619, 4.483876, 7.655286], [1.689389, 4.474087, 15.757514], [4.487119, 3.866624, 8.579253], [4.475367, 3.878528, 16.721058], [0.546133, 0.220403, 2.047204], [0.580095, 0.217297, 10.146587], [0.589902, 0.221585, 18.262841], [2.2569, 2.983042, 1.993705], [2.203405, 3.000797, 10.146587], [2.193347, 3.008315, 18.262156], [1.088869, 1.697641, 4.519356], [1.079881, 1.700376, 12.637888], [0.97694, 1.800301, 20.682999], [3.837784, 1.06764, 3.604518], [3.863381, 1.083124, 11.713922], [3.890408, 1.148639, 19.784918], [1.69344, 4.474784, 4.508838], [1.703619, 4.483876, 12.637888], [1.67922, 4.496539, 20.723173], [4.505424, 3.850562, 3.606275], [4.487119, 3.866624, 11.713922], [4.439392, 3.919352, 19.902856], [4.980789, 5.352011, 6.090399], [4.986905, 5.349703, 14.205222], [3.366956, 2.569663, 6.082419], [3.363595, 2.566203, 14.205222], [3.268806, 2.61823, 22.371489], [0.031359, 0.005547, 0.022217], [0.0, 0.0, 8.11727], [-0.001414, 0.00668, 16.23291], [2.7835, 2.7835, 8.11727], [2.779189, 2.786852, 16.234098], [-0.01471, 0.012119, 4.066793], [0.0, 0.0, 12.175905], [0.031475, 0.023363, 20.267228], [2.798822, 2.791935, 4.06819], [2.7835, 2.7835, 12.175905], [2.733413, 2.772321, 20.272206], [2.830654, 5.341415, 1.975445], [2.844997, 5.30324, 10.146587], [2.863088, 5.307402, 18.286225], [5.510125, 2.554119, 1.981356], [5.505503, 2.51974, 10.146587], [5.474236, 2.540505, 18.319732], [2.712885, 0.265374, 6.077926], [2.722003, 0.26376, 14.205222], [0.069643, 3.051916, 6.080919], [0.061497, 3.04726, 14.205222], [0.032097, 3.070632, 22.298174], [1.166818, 1.573559, 23.939053], [1.267348, 1.514942, 31.727261], [1.279832, 1.495005, 39.468094], [3.973883, 1.180579, 24.589509], [4.050848, 1.268558, 32.274511], [4.060852, 1.27277, 40.015917], [3.912356, 1.279484, 0.472088], [1.536485, 4.292991, 23.938794], [1.516152, 4.298442, 31.727261], [1.501027, 4.274561, 39.467431], [4.361989, 3.952894, 24.531418], [4.299652, 4.052058, 32.274511], [4.283857, 4.056284, 40.015209], [4.363108, 3.981351, 0.489591], [0.398424, 0.002511, 26.192004], [0.387028, 0.048594, 33.936565], [0.387268, 0.014233, 41.673011], [2.393706, 2.806751, 26.19394], [2.396472, 2.832094, 33.936565], [2.398339, 2.799508, 41.68536], [1.275673, 1.501418, 28.397755], [1.267348, 1.514942, 36.145868], [1.271376, 1.504285, 43.898735], [4.06331, 1.270081, 27.856044], [4.050848, 1.268558, 35.598619], [4.045568, 1.247987, 43.343419], [1.514187, 4.286196, 28.406588], [1.516152, 4.298442, 36.145868], [1.536638, 4.289498, 43.886932], [4.293058, 4.05355, 27.856804], [4.299652, 4.052058, 35.598619], [4.317028, 4.015366, 43.331962], [5.104183, 5.424729, 22.378227], [5.182953, 5.506131, 30.062868], [5.179972, 5.518406, 37.807922], [5.14649, 5.455015, 45.508595], [3.170495, 2.720081, 30.063931], [3.170528, 2.734906, 37.807922], [3.18618, 2.707142, 45.580627], [-0.047881, 0.09051, 24.252512], [0.0, 0.0, 32.000886], [-0.004124, 0.04161, 39.748161], [2.805029, 2.848407, 24.245085], [2.7835, 2.7835, 32.000886], [2.787398, 2.824312, 39.744052], [2.745707, 2.809788, 0.01994], [-0.004888, 0.052626, 28.127238], [0.0, 0.0, 35.872243], [-0.001283, 0.058586, 43.626793], [2.789998, 2.836241, 28.12796], [2.7835, 2.7835, 35.872243], [2.803079, 2.841162, 43.615696], [2.779705, 5.53996, 26.264528], [2.816403, 5.477505, 33.936565], [2.802393, 5.547057, 41.668103], [5.568733, 2.78325, 26.246142], [5.534097, 2.694005, 33.936565], [5.553059, 2.766908, 41.660035], [2.747253, 0.182565, 22.329548], [2.746575, 0.120711, 30.073952], [2.750597, 0.089495, 37.807922], [2.783951, 0.146339, 45.462655], [0.037846, 2.904003, 30.070796], [0.032903, 2.872995, 37.807922], [0.013324, 2.933455, 45.452488]]}}, "run_times": ["r²SCAN relaxation of a strained layer in the DFT code, 4 runs (20 atoms): 26 to 88 s each on 16 vCPUs (Intel Xeon).", "r²SCAN bands and permittivity of a strained layer in the DFT code, 2 runs (20 atoms): 85 to 103 s each on 16 vCPUs (Intel Xeon).", "r²SCAN, HSE06, dielectric-dependent hybrid and spin–orbit levels of a strained layer in the DFT code, 2 runs (20 atoms): 109 to 198 s each on 16 vCPUs (AMD EPYC, Intel Xeon).", "r²SCAN relaxation of the superlattice (120 atoms): 387 s on 16 vCPUs (Intel Xeon)."]}